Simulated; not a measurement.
{"formula": "Na3Sc3GeO8", "space_group": "R-3m", "property": "refractive index and optical absorption", "method": {"name": "r²SCAN by independent particles, moved to HSE06's gap, without excitons, local fields, phonons or spin–orbit coupling", "program": "dft", "known_error": "In our tests on 54 crystals with direct gaps over 1.2 eV, it missed the refractive index measured below the gap by 3% on average, while Abbe numbers were about a quarter too high, and absorption near the edge was often only half the measured."}, "notes": ["The remaining notes are on the crystal's structure and ground state.", "The gap in r²SCAN is typically 20 to 30% too narrow, by our tests."], "values": {"refractive_index_at_long_wavelengths": 1.82, "electronic_permittivity": 3.3, "refractive_index_at_589_nm": 1.85, "refractive_index_at_589_nm_by_polarisation": {"across c": 1.89, "along c": 1.75}, "birefringence_at_long_wavelengths": 0.131, "birefringence_at_589_nm": 0.141, "abbe_number": 40, "onset_of_direct_absorption_at_1_per_μm_eV": 4.76, "onset_above_band_gap_eV": 0.09, "onset_of_direct_absorption_at_10_per_μm_eV": 6.22, "direct_absorption_at_589_nm_per_μm": 0, "efficiency_of_an_ideal_solar_cell_0.5_μm_thick_by_direct_absorption_percent": 0.0}, "structure": {"cell": {"a": 6.191, "c": 16.297}, "sites": [["Na", "9d", 0.5, 0, 0.5], ["Sc", "9e", 0.5, 0, 0], ["Ge", "3a", 0, 0, 0], ["O", "6c", 0, 0, 0.2669], ["O", "18h", 0.1524, 0.8476, 0.0639]], "relaxed_in": "r²SCAN", "starting_structure": "a calculated one from the Alexandria database"}, "ground_state": {"method": "r²SCAN", "program": "dft", "energy_above_hull_meV_per_atom": 51, "magnetic_order": "none"}, "notes_on_the_results": {"notes": ["Every transition is moved up by 1.15 eV, which makes the least direct gap 4.69 eV, as in HSE06. That is also its band gap, to within 0.02 eV.", "The transition across r²SCAN's least direct gap, at Γ, is weak: its Kane energy 2|p|²/m is 0.96 eV, as a mean over polarisations (1.4 across c and 0.00 along c). That is summed over the 2 transitions within about 0.03 eV of the lowest. The first transition at that point whose mean Kane energy is 1 eV or more lies 1.27 eV higher.", "Some polarisation reaches 1 per μm at 4.72 eV, and at 4.97 eV all of them do, a spread of 0.25 eV. By axis, it is first reached at 4.72 eV across c and 4.97 eV along c.", "Up to 12 eV, the mean ε₂, smoothed by 0.1 eV, has peaks of 3.7 at 6.9 eV and 6.9 at 9.9 eV.", "The onsets share the error of HSE06's gap. In our tests on crystals other than halides to which it gave 4 to 6 eV, HSE06 missed 14 measured band gaps by 0.4 eV on average, nearly always too narrow, and 28 edges of absorption by as much, either way."]}, "run_times": {"this_property": ["HSE06 single point with band energies (15 atoms, 3×3×3 k-mesh, bands at 5 k-points): 29 s on 16 vCPUs (AMD EPYC).", "r²SCAN single point with independent-particle optics (15 atoms, 98 k-points, 118 bands, k·p interpolation between the k-points): 67 s on 4 vCPUs (Intel Xeon).", "r²SCAN single point with independent-particle optics (15 atoms, 98 k-points, 1 k-point for the optics, 40 empty bands): 18 s on 4 vCPUs (Intel Xeon).", "Together these used 13 vCPU-minutes."]}}